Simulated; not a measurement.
{"formula": "BaScF5", "space_group": "Immm", "property": "lattice thermal conductivity", "of": {"temperature_K": 300}, "method": {"name": "harmonic phonons by finite displacements in r²SCAN", "program": "Our DFT code for the forces and phonopy 4.13 for the interpolation, with our own scripts for the force constants and sums", "known_error": "In our tests of r²SCAN, 11 of 136 crystals with a measured structure had an imaginary mode, and in 7 crystals whose lowest mode was at 20i to 73i cm⁻¹, VASP's lay within 9 cm⁻¹ of it."}, "notes": ["Wavevectors q are in the reciprocal axes of the conventional cell.", "The remaining notes are on the crystal's structure and ground state.", "The gap of a halide in r²SCAN is typically 25 to 35% too narrow, by our tests."], "caution": "Some of these results are doubtful; see the notes after them.", "structure": {"cell": {"a": 4.168, "b": 7.228, "c": 9.025}, "sites": [["Ba", "2a", 0, 0, 0], ["Sc", "2c", 0.5, 0.5, 0], ["F", "2d", 0.5, 0, 0.5], ["F", "4h", 0, 0.2807, 0.5], ["F", "4i", 0, 0, 0.2812]], "relaxed_in": "r²SCAN", "starting_structure": "a calculated one from the Alexandria database"}, "values": {"conductivity_W_per_m_K": null}, "ground_state": {"method": "r²SCAN", "program": "our DFT code", "energy_above_hull_meV_per_atom": 84, "magnetic_order": "none"}, "notes_on_the_results": {"notes": ["No conductivity was calculated, since the Boltzmann equation needs every phonon to be real.", "There are imaginary modes at 3 of the 12 wavevectors that were calculated. The lowest calculated mode is 58i cm⁻¹ at q = (1/2, 0, 0). It has 62% of its kinetic energy on Ba and 38% on F, and moves the atoms mostly along b. F moves furthest. So the crystal would distort at 0 K, unless zero-point motion prevents it. Heat can make such a structure stable, which harmonic phonons can't show.", "The remaining notes are on the crystal's structure and ground state.", "Another structure of this formula, one built by analogy with a form of BaYF₅, in space group C2/c, lies 52 meV per atom below the crystal."]}, "run_times": {"this_property": ["Our DFT code, r²SCAN single point, 39 runs: from 10 s (7 atoms, 128 k-points) to 39 s (14 atoms, 64 k-points) on 4 vCPUs (Intel Xeon), summing to 18 min.", "Our DFT code, r²SCAN single point, 40 runs (28 atoms, 32 k-points): 9 to 30 s each on 16 vCPUs, summing to 12 min.", "Our DFT code, r²SCAN DFPT permittivity and Born charges with their ground state (7 atoms, 80 k-points, further k-points of its own for the field's response): 14 s on 4 vCPUs (Intel Xeon).", "phonopy, phonon spectrum and thermal properties from given force constants (7 atoms): 2 s on 4 vCPUs (Intel Xeon).", "phonopy, phonon density of states from given force constants (7 atoms): 2 s on 4 vCPUs (Intel Xeon).", "Together these used 4.5 vCPU-hours."]}}